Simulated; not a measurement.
{"formula": "RbNpIrO6", "space_group": "Imma", "property": "relaxed structure and formation energy", "method": {"name": "r²SCAN", "program": "dft", "known_error": "On compounds of Pa to Cm in our tests, with or without rVV10, it missed over 50 measured formation enthalpies by 0.07 to 0.08 eV per atom and 147 volumes by 2.2% on average."}, "notes": ["A learned potential took the relaxation's first steps, and DFT finished it. No distortion of lower symmetry was looked for, except any that an order of spins or orbitals brings, so the crystal may be unstable against one.", "The values with spin–orbit coupling rest on a further run, with no atom moved and the spins started along c. All the others leave it out. With Pa to Cm we haven't tested the coupling's effect on the formation energy against measurement, and it can differ much between functionals and between programs.", "The hull is built from a list of measured and predicted phases of these elements, in the same method. Most of those were relaxed by a learned potential and then loosely by DFT, which in a few left the potential's cell as it was.", "In our tests the cohesive energies of 22 transition metals missed by 0.4 eV per atom on average, and a compound carries its elements' errors in proportion.", "In our tests the cohesive energies of Th to Cm missed by up to 1 eV per atom.", "A label such as O1 counts that element's sites, in the structure's order.", "The formation energy is relative to bcc Rb, α-Np, fcc Ir and O₂ molecules.", "Our list of phases has no other structure of this formula, so none was compared.", "A partly filled 5f shell has several states in r²SCAN, and a calculation can end in one that is up to 0.1 eV per atom above the lowest, with another gap and another ranking of the magnetic orders.", "The moments on neptunium are the spins alone, without the orbital moment, which opposes the spin and is usually as large or larger. The real moments on neptunium, and their order, may be quite different, or they may vanish.", "Neptunium has no stable isotope, so this crystal is radioactive.", "The magnetic orders were compared without spin–orbit coupling, which is strong on Ir, and can change which is lowest.", "r²SCAN can choose the wrong magnetic order, or give one to a crystal that really has none."], "values": {"formation_energy_eV_per_atom": -2.019, "energy_above_hull_meV_per_atom": 58, "cohesive_energy_eV_per_atom": 5.27, "band_gap_eV": 0.07, "gap_is_direct": false, "least_direct_gap_eV": 0.15, "density_g_per_cm3": 6.92, "volume_Å3_per_atom": 16.29, "magnetic_order": "antiferromagnetic", "kind_of_order_is_decided_in_this_method": true, "net_moment_μB_per_formula_unit": 0.0, "formation_energy_with_spin_orbit_eV_per_atom": -2.07, "band_gap_with_spin_orbit_eV": 0.0, "dimensions_of_bonding": 3, "is_polar": false, "nearest_neighbours_Å": {"Ir–O": 1.86, "Np–O": 2.04, "Rb–O": 3.23}, "neighbours": {"Rb": "12 O at 3.23 to 3.60 Å [6 more O at 3.98 to 3.99 Å]", "Np": "6 O (4 at 2.04 and 2 at 2.10 Å) [NpO₆ octahedron]", "Ir": "6 O (2 at 1.86 and 4 at 1.96 Å) [IrO₆ octahedron]", "O1": "2 Ir at 1.86 Å (149° apart) and 1 Rb at 3.38 Å", "O2": "2 Np at 2.10 Å (135° apart) and 3 Rb (1 at 3.23 and 2 at 3.60 Å)", "O3": "1 Ir at 1.96 Å, 1 Np at 2.04 Å and 2 Rb at 3.25 and 3.58 Å"}, "shortest_distances_of_other_pairs_Å": {"Ir–Ir": 3.58, "Np–Ir": 3.73, "Np–Np": 3.88}, "lowest_mixture_of_other_formulas": [{"formula": "Rb2Np2O7", "space_group": "Imma", "share_of_atoms": 0.611, "formation_energy_eV_per_atom": -2.879, "structure_is_by_analogy": true}, {"formula": "IrO2", "space_group": "P4_2/mnm", "share_of_atoms": 0.333, "formation_energy_eV_per_atom": -0.949, "structure_is_from": "the Materials Project"}, {"formula": "O2", "space_group": "C2/m", "share_of_atoms": 0.056, "formation_energy_eV_per_atom": -0.028, "structure_is_from": "the Materials Project"}], "energy_above_that_mixture_meV_per_atom": 58}, "structure": {"cell": {"a": 7.16, "b": 7.767, "c": 10.546}, "sites": [["Rb", "4e", 0, 0.25, 0.6168], ["Np", "4a", 0, 0, 0], ["Ir", "4c", 0.25, 0.25, 0.25], ["O", "4e", 0, 0.25, 0.2964], ["O", "4e", 0, 0.25, 0.9232], ["O", "16j", 0.2059, 0.0689, 0.1236]], "relaxed_in": "r²SCAN", "before_relaxation": {"source": "a calculated one from the Alexandria database", "space_group": "Imma", "cell": {"a": 7.26, "b": 7.843, "c": 10.583}, "sites": [["Rb", "4e", 0, 0.25, 0.6119], ["Np", "4a", 0, 0, 0], ["Ir", "4c", 0.25, 0.25, 0.25], ["O", "4e", 0, 0.25, 0.309], ["O", "4e", 0, 0.25, 0.9232], ["O", "16j", 0.1987, 0.0683, 0.123]]}}, "notes_on_the_results": {"notes": ["Through its 6 O, Np shares corners with 2 Np (Np–O–Np 135°) and 4 Ir. Through its 6 O, Ir shares corners with 4 Np and 2 Ir (Ir–O–Ir 149°). That count leaves out Rb.", "The band gap is indirect, from a point near k = (0.23, 0.01, 0.36) to a point near k = (0, 0.33, 0.05). The least direct gap lies at a point near k = (0, 0.02, 0.34). r²SCAN puts the filled 5f levels of neptunium too high and the empty ones too low, so the real gap may be much wider than r²SCAN's, as it was by 1.5 to 2 eV in our tests of three dioxides. Here k is in the reciprocal axes of the conventional cell.", "With spin–orbit coupling any gap is at most 0.03 eV."]}, "run_times": {"relaxation_and_ground_state": ["The learned potential PET-OMat, first guess at the structure, which DFT may not use (18 atoms): 8 s on 4 vCPUs (AMD EPYC).", "r²SCAN single point, 2 runs (18 atoms): 34 s (5×5×5 k-mesh, light settings) and 71 s (45 k-points, spin-polarised) on 4 vCPUs (Intel Xeon).", "r²SCAN single point, 27 runs (spin-polarised): from 26 s (18 atoms, 5×5×5 k-mesh, light settings) to 7.3 min (36 atoms, 64 k-points, light settings) on 16 vCPUs (Intel Xeon), summing to 59 min.", "r²SCAN relaxation, 4 runs (18 atoms, 144 k-points): from 80 s (8 steps) to 8.0 min (spin-polarised, 7 steps) on 16 vCPUs (Intel Xeon), summing to 16 min.", "r²SCAN single point with band energies, 4 runs (18 atoms, spin-polarised): from 46 s (48 k-points, bands at 19 k-points) to 2.9 min (144 k-points, bands at 248 k-points) on 16 vCPUs (Intel Xeon), summing to 8.6 min.", "r²SCAN+SOC single point with band energies, 2 runs (18 atoms, 48 k-points): 6.5 min (bands at 19 k-points) and 31 min (with a search for the band edges over many further k-points) on 16 vCPUs (Intel Xeon).", "Together these used 32 vCPU-hours."]}}